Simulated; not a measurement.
{"formula": "La6GeSb2S3", "space_group": "C2/m", "property": "optical response and colour of a metal", "method": {"name": "r²SCAN+rVV10", "program": "dft", "known_error": "In our tests on 21 metals, its reflectance near 633 nm missed the measured one by 4 percentage points in the median, but by 19 to 28 in copper, TiN and AuAl₂, and in an earlier test by 38 in VN."}, "notes": ["The spectrum is that of independent particles, without local fields or spin–orbit coupling. The free electrons' damping isn't calculated, but taken as 0.1 eV. The transitions between bands are smeared by 0.1 eV, and their lifetimes, which would smooth peaks and dips, are left out.", "A reflectance is a flat surface's at normal incidence, and the colour is that of its mirror reflection in daylight. They and ε are means over polarisations. The film is free-standing and has that mean ε, and the sunlight is AM1.5G. The sphere is far smaller than the wavelength, and a value for a range is a mean over photon energy.", "r²SCAN+rVV10 misplaces the f levels of La, so the transitions from or to them are unreliable.", "The lowest plasmon is taken as the first energy at which ε₁ rises through zero with an ε₂ under 2, or under 5 if that zero is sharp. The strongest peak of energy loss can lie far higher. Over 8 eV ε₁ often grazes zero, so the plasmon can be many eV wide, and another zero could have counted. Its energy hasn't been tested against measurement."], "structure": {"cell": {"a": 18.925, "b": 4.383, "c": 8.688, "beta": 102.15}, "sites": [["La", "4i", 0.1649, 0, 0.0699], ["La", "4i", 0.1611, 0, 0.5944], ["La", "4i", 0.5036, 0, 0.7557], ["Ge", "2a", 0, 0, 0], ["Sb", "4i", 0.3325, 0, 0.6651], ["S", "2c", 0, 0, 0.5], ["S", "4i", 0.3326, 0, 0.166]], "relaxed_in": "r²SCAN+rVV10", "starting_structure": "a guess, made by putting other elements into a known structure and scaling its cell"}, "values": {"unscreened_plasma_energy_of_free_electrons_eV": 3.29, "least_unscreened_plasma_energy_over_polarisations_eV": 3.16, "polarisation_of_plasmon_and_onset": "none, as they are those of the mean ε", "lowest_plasmon_eV": 11.34, "interband_onset_eV": null, "reflectance_percent": {"450 nm": 32, "550 nm": 30, "633 nm": 29, "650 nm": 29}, "permittivity_at_633_nm": {"ε1": 6.6, "ε2": 6.2}, "interband_ε2": {"0.5 eV": 4.8, "0.75 eV": 2.9, "1 eV": 3.6, "1.25 eV": 5.6, "1.5 eV": 6.9, "2 eV": 6.2, "3 eV": 7.8, "5 eV": 7.1}, "colour_CIELAB": {"L*": 62, "a*": -1, "b*": -3, "C*": 3}, "sunlight_absorbed_by_an_opaque_piece_percent": 65, "daylight_through_a_10_nm_film_percent": 49, "width_of_hyperbolic_range_eV": 0.0, "absorption_of_a_small_sphere_in_water_um2_per_um3": {"400 to 700 nm": 13, "700 to 1350 nm": 9.3}, "mean_interband_ε2_from_800_to_2500_nm": 4.5}, "ground_state": {"method": "r²SCAN+rVV10", "program": "dft", "energy_above_hull_meV_per_atom": 52, "magnetic_order": "none"}, "notes_on_the_results": {"notes": ["The free electrons' plasma energy is 3.29 eV (3.4 along b, 3.4 at 20° from a and 3.2 at 33° from c). The mean ε₁ first rises through zero at 0.96 eV, but with an ε₂ of 4.6 that is too damped to count as a plasmon. With such a loss a zero counts only if its width is under a fifth of its energy, and this one's width is 0.31 eV. The lowest zero that is sharp, or has little loss, is the plasmon at 11.34 eV.", "Up to 8 eV, the mean ε₂ of the transitions between bands has a local peak of 8.3 at 2.8 eV. It is already over 1 at 0.3 eV, the lowest energy that is looked at, so no onset is given. A clear window, in which it stays under 1 just above the plasmon, is looked for only where the plasmon lies under 5 eV.", "Between 0.5 and 5 eV, a small sphere of it in water absorbs with its most prominent peak at 0.89 eV, where its cross-section for each volume is 21 μm² per μm³ and ε is −3.5 + 3.1i for the polarisation that absorbs most. By 5 eV that cross-section has risen further, to 42. The sphere's plasmon needs ε₁ near −3.5 and a small ε₂.", "From 6.31 eV to 7.02 eV, ε₁ is negative for one polarisation and positive for another, and that is the widest of several such stretches. But to count as hyperbolic it has to be larger in size than ε₂ in both, and no such range is 0.05 eV wide. Within that stretch it comes nearest at 6.59 eV, where ε is −0.83 + 6.5i along b and 0.79 + 6.1i at 39° from a."]}, "run_times": {"this_property": ["r²SCAN+rVV10 single point with independent-particle optics (12 atoms, 200 k-points, 100-point k-mesh for the optics, 233 bands, k·p interpolation between the k-points): 1.9 min on 16 vCPUs (AMD EPYC)."]}}